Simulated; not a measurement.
{"formula": "CeAl3", "space_group": "P6_3/mmc", "property": "a calculation that gave no result", "of": {"calculation": "magnetocrystalline anisotropy", "settings": {"functional": "r2SCAN", "self-consistent": false}}, "method": {"name": "magnetocrystalline anisotropy, for the crystal as relaxed in r²SCAN", "program": "dft"}, "notes": ["The remaining notes are on the crystal's structure and ground state.", "r²SCAN leaves the 4f electron of trivalent Ce at the Fermi level, which can make an insulator a metal. A partly filled 4f shell has several states in r²SCAN, and a calculation can end in one that is up to 0.1 eV per atom above the lowest.", "r²SCAN can give a metal moments that are too large, or that the real one lacks, and can choose the wrong order."], "caution": "The crystal's structure or ground state is in some doubt; see the notes after the results.", "structure": {"cell": {"a": 6.541, "c": 4.581}, "sites": [["Ce", "2c", "1/3", "2/3", 0.25], ["Al", "6h", 0.8598, 0.7196, 0.25]], "relaxed_in": "r²SCAN", "starting_structure": "a calculated one from the Materials Project"}, "ground_state": {"method": "r²SCAN", "program": "dft", "energy_above_hull_meV_per_atom": 0, "magnetic_order": "antiferromagnetic", "kind_of_order_is_decided_in_this_method": false}, "notes_on_the_results": {"notes": ["The anisotropy is not settled, since the spins' response to spin–orbit coupling could not be solved.", "The remaining notes are on the crystal's structure and ground state.", "Learned potentials relaxed some other structures of this formula and put them higher, and DFT didn't calculate them, so one may still be lower.", "The magnetic order is undecided, since the lowest states are too close to rank with confidence.", "A distortion to a lower symmetry strains the crystal by up to 0.4% and shifts atoms by up to 0.02 Å, which is averaged out in the structure that is given."]}, "run_times": {"this_calculation": ["r²SCAN single point with force-theorem magnetic anisotropy, stopped by an error (16 atoms, 128 k-points, spin-polarised): 2.3 min on 16 vCPUs (AMD EPYC)."]}}